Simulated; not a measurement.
{"formula": "Nb2WSe6", "space_group": "C2/m", "property": "optical response and colour of a metal", "method": {"name": "r²SCAN+rVV10", "program": "dft", "known_error": "In our tests on 21 metals, its reflectance near 633 nm missed the measured one by 4 percentage points in the median, but by 19 to 28 in copper, TiN and AuAl₂, and in an earlier test by 38 in VN."}, "notes": ["The spectrum is that of independent particles, without local fields or spin–orbit coupling. The free electrons' damping isn't calculated, but taken as 0.1 eV. The transitions between bands are smeared by 0.1 eV, and their lifetimes, which would smooth peaks and dips, are left out.", "A reflectance is a flat surface's at normal incidence, and the colour is that of its mirror reflection in daylight. They and ε are means over polarisations. The film is free-standing and has that mean ε, and the sunlight is AM1.5G. The sphere is far smaller than the wavelength, and a value for a range is a mean over photon energy. The dip is the lowest clear local minimum from 390 to 750 nm, and its place is only rough.", "Local fields would change ε most for light polarised perpendicular to its layers.", "The lowest plasmon is taken as the first energy at which ε₁ rises through zero with an ε₂ under 2, or under 5 if that zero is sharp. The strongest peak of energy loss can lie far higher. Over 8 eV ε₁ often grazes zero, so the plasmon can be many eV wide, and another zero could have counted. Its energy hasn't been tested against measurement."], "values": {"unscreened_plasma_energy_of_free_electrons_eV": 1.69, "least_unscreened_plasma_energy_over_polarisations_eV": 0.93, "polarisation_of_plasmon_and_onset": "in the direction in which the crystal conducts best", "lowest_plasmon_eV": 21.05, "interband_onset_eV": null, "reflectance_percent": {"450 nm": 35, "550 nm": 41, "633 nm": 40, "650 nm": 39}, "permittivity_at_633_nm": {"ε1": 10, "ε2": 12}, "dip_in_reflectance": {"wavelength_nm": 420, "reflectance_percent": 30}, "interband_ε2": {"0.5 eV": 29, "0.75 eV": 14, "1 eV": 8.3, "1.25 eV": 6.5, "1.5 eV": 7.0, "2 eV": 13, "3 eV": 6.0, "5 eV": 11}, "colour_CIELAB": {"L*": 70, "a*": -3, "b*": 7, "C*": 7}, "sunlight_absorbed_by_an_opaque_piece_percent": 61, "daylight_through_a_10_nm_film_percent": 34, "width_of_hyperbolic_range_eV": 0.0, "absorption_of_a_small_sphere_in_water_um2_per_um3": {"400 to 700 nm": 12, "700 to 1350 nm": 5.3}, "mean_interband_ε2_from_800_to_2500_nm": 11}, "structure": {"cell": {"a": 16.404, "b": 3.44, "c": 7.515, "beta": 111.19}, "sites": [["Nb", "4i", 0.3529, 0, 0.7094], ["W", "2a", 0, 0, 0], ["Se", "4i", 0.1678, 0, 0.0619], ["Se", "4i", 0.1731, 0, 0.5689], ["Se", "4i", 0.4895, 0, 0.2483]], "relaxed_in": "r²SCAN+rVV10", "starting_structure": "a calculated one from the Alexandria database"}, "ground_state": {"method": "r²SCAN+rVV10", "program": "dft", "energy_above_hull_meV_per_atom": 88, "magnetic_order": "none"}, "notes_on_the_results": {"notes": ["The free electrons' plasma energy is 1.69 eV (2.5 along b, 1.3 at 9° from c and 0.9 nearly perpendicular to the bc plane). The plasmon is given for light polarised in the direction in which the crystal conducts best. That polarisation's ε₁ first rises through zero at 1.32 eV, but with an ε₂ of 8.4 that is too damped to count as a plasmon. The lowest zero that is sharp, or has little loss, is the plasmon at 21.05 eV.", "Up to 8 eV, the mean ε₂ of the transitions between bands has local peaks of 14 at 2.1 eV and 12 at 5.2 eV. For light polarised in the direction in which the crystal conducts best, the ε₂ of the transitions between bands is already over 1 at 0.3 eV, the lowest energy that is looked at, so no onset is given. A clear window, in which it stays under 1 just above the plasmon, is looked for only where the plasmon lies under 5 eV.", "At 633 nm, by axis, ε is 6.0 + 14i along b, 9.0 + 4.0i at 32° from a and 16 + 18i at 53° from c. Depending on the polarisation, the reflectance runs from 28 to 48%, a contrast of 20 points.", "Between 0.5 and 5 eV, a small sphere of it in water absorbs with its most prominent peak at 2.84 eV, where its cross-section for each volume is 18 μm² per μm³ and ε is −0.65 + 10i for the polarisation that absorbs most. By 5 eV that cross-section has risen further, to 33. The sphere's plasmon needs ε₁ near −3.5 and a small ε₂.", "From 5.33 eV to 8 eV, the highest that is looked at, ε₁ is negative for one polarisation and positive for another, and that is the widest of several such stretches. But to count as hyperbolic it has to be larger in size than ε₂ in both, and no such range is 0.05 eV wide. Within that stretch it comes nearest at 6.92 eV, where ε is −2.3 + 4.7i along b and 1.8 + 7.2i at 34° from a."]}, "run_times": {"this_property": ["r²SCAN+rVV10 single point with independent-particle optics (9 atoms, 405 k-points, 141 bands, k·p interpolation between the k-points): 58 s on 16 vCPUs (Intel Xeon)."]}}